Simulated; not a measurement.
{"formula": "Ba3MgUS6", "space_group": "R-3c", "property": "lattice thermal conductivity", "of": {"temperature_K": 300}, "method": {"name": "the phonons' Boltzmann equation with three-phonon, four-phonon and isotope scattering but none by spins, and wave-like tunnelling between branches, on forces from r²SCAN+rVV10", "program": "The DFT code, phono3py 4.13 and FourPhonon 1.3, with our own scripts for the force constants", "known_error": "In our test of r²SCAN near 300 K on 44 crystals that are bonded in three dimensions, it lay typically 13% above single crystals' measured values and 50% above polycrystals', and one in ten was off by a factor of 2. None of those was a metal or a magnet, or held hydrogen."}, "notes": ["The crystal is taken as perfectly ordered, and any mixing of its elements on one kind of site, as in a solid solution, would usually lower the conductivity, and greatly if their masses differ widely.", "The conductivity is a mean over directions, for the perfect lattice as it is at 0 K, whether or not that survives to this temperature.", "The force constants were fitted to the forces in 64 randomly displaced supercells, with Born charges found by perturbation theory with PBEsol+U, on the crystal as relaxed in that, with a U of 4 eV on uranium.", "The forces are those of the ferromagnetic state that was calculated, at 0 K. Heat that the spins carry is left out, and so is their scattering of phonons. That scattering would lower the lattice's part, above all where the spins are disordered. In our test at 300 K, MnF₂, MnO and MnTe, and NiO and Fe₂O₃ with a U, came out at 0.7 to 1.4 times their measured conductivities, but Cr₂O₃ at 3.4 times.", "The strongest bonds set the cubic forces' share, which says little of a loosely held atom.", "The carriers' medians are weighted by the heat that each mode carries, and that of the free path needn't be the product of the other two. These medians follow whichever modes still carry the heat, so more scattering can raise them.", "Branches are counted from the lowest at each wavevector.", "The phonons' mesh has 375 wavevectors, and a listed mode's share of the heat is that of all its equivalent wavevectors together. The modes nearest Γ also stand for the longer waves that the mesh misses, so their shares, and those of the lowest frequencies, depend on the mesh.", "Tunnelling between branches is in the conductivity, and is left out of the shares of the heat and of the medians.", "The heat capacity and the diffusivity too are the vibrations' alone.", "Wavevectors q are in the reciprocal axes of the conventional cell.", "The vibrations are calculated without spin–orbit coupling, which can shift them with such heavy atoms.", "The remaining notes are on the crystal's structure and ground state.", "A partly filled 5f shell has several states in r²SCAN, and a calculation can end in one that is up to 0.1 eV per atom above the lowest, with another gap and another ranking of the magnetic orders.", "The ground state's moments on uranium are the spins alone, without the orbital moments that spin–orbit coupling brings. The real moments on uranium, and their order, may be quite different, or they may vanish.", "r²SCAN puts the filled 5f levels of uranium too high and the empty ones too low, so the real gap may be much wider than r²SCAN's.", "With spin–orbit coupling a gap in r²SCAN+rVV10 is usually too narrow, so it needn't be nearer the real one than the gap without.", "r²SCAN+rVV10 can choose the wrong magnetic order, or give one to a crystal that really has none."], "caution": "The crystal's structure or ground state is in some doubt; see the notes after the results.", "values": {"conductivity_W_per_m_K": 2.1, "conductivity_by_axis_W_per_m_K": {"a": 1.9, "b": 1.9, "c": 2.5}, "isotopically_pure_conductivity_W_per_m_K": 2.1, "conductivity_in_100_nm_grains_W_per_m_K": 1.4, "conductivity_by_axis_within_one_100_nm_grain_W_per_m_K": {"a": 1.2, "b": 1.2, "c": 1.8}, "frequency_below_which_heat_is_carried_in_100_nm_grains_cm-1": {"50%": 47, "90%": 143}, "percent_of_heat_by_the_lowest_three_branches_in_100_nm_grains": 69, "lattice_thermal_diffusivity_mm2_per_s": 1.4, "isochoric_heat_capacity_MJ_per_m3_K": 1.48, "heat_carriers": {"median_free_path_nm": 42, "median_speed_km_per_s": 2.4, "median_lifetime_ps": 16, "percent_of_heat_capacity_that_carries_half_the_heat": 0.54}, "frequency_below_which_heat_is_carried_cm-1": {"50%": 35, "90%": 93}, "percent_of_heat_by_frequency_cm-1": {"0 to 20": 11, "20 to 40": 43, "40 to 60": 27, "60 to 80": 5, "80 to 100": 5, "100 to 120": 2, "120 to 140": 0, "140 to 160": 1, "160 to 180": 1, "over 180": 4}, "percent_of_heat_by_branch": {"1": 22, "2": 27, "3": 30, "4": 3, "5": 3, "6": 1, "7 to 66": 15}, "modes_that_carry_the_most_heat": [{"branch": 3, "at": "q = (1/5, 0, 0)", "equivalent_wavevectors": 6, "frequency_cm-1": 28, "speed_km_per_s": 4.2, "lifetime_ps": 41, "percent_of_heat": 8.8}, {"branch": 3, "at": "q = (1/5, 0, 1/5)", "equivalent_wavevectors": 6, "frequency_cm-1": 35, "speed_km_per_s": 4.2, "lifetime_ps": 22, "percent_of_heat": 3.8}, {"branch": 2, "at": "q = (1/5, 0, 0)", "equivalent_wavevectors": 6, "frequency_cm-1": 16, "speed_km_per_s": 2.4, "lifetime_ps": 52, "percent_of_heat": 3.7}, {"branch": 1, "at": "q = (1/5, 0, 0)", "equivalent_wavevectors": 6, "frequency_cm-1": 16, "speed_km_per_s": 2.4, "lifetime_ps": 48, "percent_of_heat": 3.4}, {"branch": 3, "at": "q = (0, 0, 1/5)", "equivalent_wavevectors": 2, "frequency_cm-1": 24, "speed_km_per_s": 4.8, "lifetime_ps": 45, "percent_of_heat": 3.3}, {"branch": 3, "at": "q = (0, 1/5, 1/5)", "equivalent_wavevectors": 6, "frequency_cm-1": 34, "speed_km_per_s": 4.0, "lifetime_ps": 19, "percent_of_heat": 2.9}, {"branch": 2, "at": "q = (0, 1/5, 1/5)", "equivalent_wavevectors": 6, "frequency_cm-1": 22, "speed_km_per_s": 2.7, "lifetime_ps": 38, "percent_of_heat": 2.6}, {"branch": 2, "at": "q = (1/5, 0, 1/5)", "equivalent_wavevectors": 6, "frequency_cm-1": 22, "speed_km_per_s": 2.7, "lifetime_ps": 37, "percent_of_heat": 2.6}], "heat_capacity_weighted_anharmonic_linewidth_percent_of_frequency": 2.4, "cubic_forces_at_classical_thermal_displacements_percent_of_harmonic": 17, "four_phonon_percent_of_heat_carrying_phonons_scattering": 4, "tunnelling_percent_of_conductivity": 11}, "structure": {"cell": {"a": 12.057, "c": 13.699}, "sites": [["Ba", "18e", 0.3793, 0, 0.25], ["Mg", "6b", 0, 0, 0], ["U", "6a", 0, 0, 0.25], ["S", "36f", 0.0254, 0.1805, 0.3824]], "relaxed_in": "r²SCAN+rVV10", "starting_structure": "a guess, made by putting other elements into another crystal's structure, and relaxing or resizing it with learned potentials"}, "ground_state": {"method": "r²SCAN+rVV10", "program": "dft", "energy_above_hull_meV_per_atom": 0, "magnetic_order": "ferromagnetic", "kind_of_order_is_decided_in_this_method": false}, "notes_on_the_results": {"notes": ["The conductivity would be 3% higher without four-phonon scattering, and unchanged in the relaxation-time approximation.", "Our own correction for the longest sound waves, which phono3py's mesh samples poorly, gives 14% of the conductivity.", "The grains' walls are taken to scatter every phonon. The conductivity in grains includes 0.23 W/(m K) of tunnelling, which was calculated again with the walls' scattering added to the modes' widths. The values by axis within one grain include tunnelling.", "Tunnelling isn't calculated again for the mean values without four-phonon scattering and with one isotope of each element, but is held at 0.23 W/(m K).", "By the fitted force constants, the lowest optical mode at Γ is 61 cm⁻¹, moving the atoms mostly perpendicular to c, with 63% of its kinetic energy on U, 26% on Ba and 11% on S; and the lowest mode of the waves that double the cell, at q = (1/2, 0, 1/2), is 43 cm⁻¹, moving the atoms mostly perpendicular to c, with 46% of its kinetic energy on Ba, 35% on U and 18% on S. A mode can be low because its atoms are heavy, so these shares needn't show which atom is held most loosely.", "A separate calculation of its harmonic spectrum, by frozen waves, found no imaginary mode at its own wavevectors.", "The remaining notes are on the crystal's structure and ground state.", "The magnetic order is undecided, since the lowest states are too close to rank with confidence.", "The gap depends on the order: in r²SCAN+rVV10 and on the same k-points, another state, with opposed spins and no net moment, has a gap that is 0.09 eV wider."]}, "run_times": {"this_property": ["Drawing of randomly displaced supercells: 1 s on 4 vCPUs (AMD EPYC).", "r²SCAN+rVV10 single point, 68 runs (spin-polarised): from 24 s (66 atoms, 4 k-points) to 4.5 min (110 atoms, 4 k-points) on 16 vCPUs, summing to 1.9 h.", "PBEsol+U single point, 4 runs (22 atoms, 3×3×3 k-mesh, spin-polarised): from 24 s (light settings) to 48 s on 4 vCPUs (Intel Xeon), summing to 2.3 min.", "PBEsol+U single point (22 atoms, 108 k-points, spin-polarised): 50 s on 16 vCPUs (Intel Xeon).", "PBEsol+U search for the lowest filling of the orbitals, 2 runs (22 atoms, 2×2×2 k-mesh, spin-polarised, light settings): 17 to 18 s each on 4 vCPUs (Intel Xeon).", "PBEsol+U relaxation (22 atoms, 3×3×3 k-mesh, spin-polarised, 6 steps): 60 s on 16 vCPUs (Intel Xeon).", "PBEsol+U single point with band energies, 2 runs (22 atoms, 108 k-points, spin-polarised): 46 s (bands at 9 k-points) and 57 s (bands at 27 k-points) on 16 vCPUs (Intel Xeon).", "PBEsol+U DFPT permittivity and Born charges with their ground state (22 atoms, 32 k-points, 144-point k-mesh for the field's response in a reduced basis, spin-polarised): 11 min on 16 vCPUs (Intel Xeon).", "phono3py and FourPhonon, phonon Boltzmann transport with three-phonon scattering and randomly sampled four-phonon processes, after a fit of force constants to given forces (22 atoms, 375 three-phonon q-points): 6.4 min on 16 vCPUs (AMD EPYC).", "Together these used 35 vCPU-hours."]}}